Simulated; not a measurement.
{"formula": "ScCo2B6", "space_group": "Immm", "property": "electric field gradients and quadrupole couplings", "method": {"name": "r²SCAN", "program": "dft", "known_error": "In our tests on 74 crystals, 83 quadrupole couplings of various elements lay typically 10% from the measured ones, and within 25% four times in five, though small ones can be far off."}, "notes": ["The gradients are for atoms at rest. Vzz is the tensor's principal value of largest size. A coupling is the size of eQVzz/h, for the isotope's tabulated quadrupole moment Q (Stone, IAEA, INDC(NDS)-0833, 2021). A site's number counts its element's sites in the structure's order.", "The remaining notes are on the crystal's structure and ground state.", "r²SCAN puts the magnetic metals Cr, Fe and Co too low in energy beside many of their compounds, so one that has been made can seem unstable, most of all where that element is among its competing phases."], "caution": "Some of these results are doubtful; see the notes after them.", "values": {"sites": {"Sc": {"Vzz_1e21_V_per_m2": 3.65, "asymmetry": 0.57, "isotope": "45Sc", "quadrupole_coupling_size_MHz": 19.4, "highest_NQR_line_MHz": 4.02}, "Co": {"Vzz_1e21_V_per_m2": -2.71, "asymmetry": 0.59, "isotope": "59Co", "quadrupole_coupling_size_MHz": 27.5, "highest_NQR_line_MHz": 5.69}, "B1": {"Vzz_1e21_V_per_m2": 0.95, "asymmetry": 0.72, "Vzz_axis": "along a", "isotope": "11B", "quadrupole_coupling_size_MHz": 0.934, "highest_NQR_line_MHz": 0.506}, "B2": {"Vzz_1e21_V_per_m2": 1.13, "asymmetry": 0.81, "Vzz_axis": "at 79° to its shortest bond (to B)", "isotope": "11B", "quadrupole_coupling_size_MHz": 1.1, "highest_NQR_line_MHz": 0.61}}}, "structure": {"cell": {"a": 3.07, "b": 5.84, "c": 8.364}, "sites": [["Sc", "2a", 0, 0, 0], ["Co", "4j", 0.5, 0, 0.3484], ["B", "4h", 0, 0.1568, 0.5], ["B", "8l", 0, 0.2433, 0.3072]], "relaxed_in": "r²SCAN", "starting_structure": "a calculated one from the Alexandria database"}, "ground_state": {"method": "r²SCAN", "program": "dft", "energy_above_hull_meV_per_atom": 80, "magnetic_order": "none"}, "notes_on_the_results": {"notes": ["By Löwdin's projections, B1's p orbital along the axis of Vzz holds 0.88 electrons, and the two across it 0.92 each on average; B2's p orbital along the axis of Vzz holds 0.80 electrons, and the two across it 0.91 each on average. These counts move charge from anions to cations, so they compare only between sites with like neighbours, and to about 0.03 electron. In our tests an imbalance of under 0.2 electron followed the gradient poorly.", "At Sc and Co, a coarser mesh of k-points may change the gradient by up to a quarter, or by 0.04 × 10²¹ V/m² where it is small.", "Where the asymmetry is near 1, Vzz's sign and axis say little."]}, "run_times": {"this_property": ["r²SCAN single point with electric field gradients, 2 runs (9 atoms): 12 s (2,700 k-points) and 25 s (5,400 k-points) on 16 vCPUs (Intel Xeon).", "r²SCAN single point (9 atoms, 1,152 k-points): 37 s on 4 vCPUs (Intel Xeon).", "Together these used 12 vCPU-minutes."]}}